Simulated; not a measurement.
{"material": "amorphous Si₇₉Mg₂₁ oxynitride with 47% N", "family": "silicate glasses and oxynitrides", "design": {"base": "Si", "second": "Mg", "second_percent": 21, "third": null, "third_percent": 0, "fourth": null, "fourth_percent": 0, "nitrogen": 47}, "nominal_atomic_percent": {"Mg": 8.57, "N": 27.81, "O": 31.36, "Si": 32.25}, "method": "One cell of this glass, which learned potentials quenched from the melt and DFT then relaxed. One cell's values scatter about the glass's. Springs kept the hot anions from pairing. So fast a quench leaves more disorder than a real glass has, and the composition may really crystallise or unmix. VASP then calculated the cells in r²SCAN+rVV10 at one k-point, without spin. A cell counts as relaxed if no force is over 0.15 eV/Å. A learned potential proposes how the ions follow a strain or a field, and directions in which it slides are pinned. That can leave one cell's modulus a fifth too high. The moduli are Voigt's averages, an upper bound. Neighbours are counted within 1.32 times the cation's usual distance to its three nearest anions, and their means are over the cations. The mean bond length averages each kind of bond's median. The formation energy is from the elements' crystals and molecules, whose runs had their own cutoff and k-meshes, with no correction. The electrons' responses are plain r²SCAN's. The spectrum is of independent electrons on a finer mesh, with the empty bands raised by HSE06's shift. Tauc's line is fitted where α is 30,000 to 200,000 per cm, and no gap is given where it ends well below the cells' lowest transitions. The index is at 633 nm, from ε∞ in a finite field, with that spectrum's dispersion.", "check_against_measurements": {"summary": "Against measurements on dense films and bulk glasses of oxides and oxynitrides, this method's mean error, and its root-mean-square error in a change, were: density 1% low and 5% (45 cases); Young's modulus 18% low and 21% (29 cases); index 1% high and 3% (34 cases); dielectric constant κ 3% low and 37% (76 cases); Tauc gap 13% low and 23% (31 cases, and 1 with no value). Over amorphous materials of all sorts, they were 1% high and 2% for 50 bond lengths, and 1% high and 13% for 53 coordination numbers. No formation energy or thermal conductivity was compared.", "properties": {"density": {"bar": "met", "least_change_taken_as_resolved": "12%"}, "Young's modulus": {"bar": "missed, with an error in a change of 21% (23% among films), against a bar of 11% and 64% for predicting no change", "least_change_taken_as_resolved": "26%"}, "refractive index": {"bar": "missed, with an error in a change of 4.1% among films, against a bar of 3.5% and 19% for predicting no change", "least_change_taken_as_resolved": "7%"}, "dielectric constant κ": {"bar": "missed, with an error in a change of 37% (45% among films), against a bar of 15% and 90% for predicting no change", "least_change_taken_as_resolved": "45%"}, "Tauc gap": {"bar": "missed, with an error in a change of 23%, against a bar of 9% and 39% for predicting no change", "least_change_taken_as_resolved": "26%"}, "mean bond length": {"bar": "missed, with an error in a change of 2.7% among films, against a bar of 2% and 22% for predicting no change", "least_change_taken_as_resolved": "4%"}, "mean coordination number": {"bar": "missed, with an error in a change of 13% (15% among films), against a bar of 10% and 69% for predicting no change", "least_change_taken_as_resolved": "17%"}}}, "atoms_in_the_cell": {"Mg": 8, "N": 28, "O": 32, "Si": 33}, "density_g_per_cm3": 2.842, "youngs_modulus_gpa": 169.829, "mean_coordination": 4.146, "mean_bond_length_angstrom": 1.78, "formation_energy_ev_per_atom": -2.038, "static_dielectric_constant": 6.882, "refractive_index": 1.776, "tauc_gap_ev": 5.063, "bulk_modulus_gpa": 107.582, "shear_modulus_gpa": 68.651, "electronic_dielectric_constant": 3.09, "hse06_gap_between_levels_at_gamma_ev": 4.371, "failures": [], "structure_from_the_learned_potential": {"cubic_cell_side_angstrom": 10.593, "positions_angstrom": {"Mg": [[5.843, 8.129, 8.481], [0.846, 9.336, 7.352], [4.9, 4.814, 9.728], [6.758, 5.422, 1.497], [2.622, 8.501, 10.178], [8.913, 1.646, 7.941], [8.794, 6.44, 7.068], [4.555, 1.723, 2.045]], "N": [[8.091, 5.116, 5.596], [3.596, 3.292, 9.238], [0.641, 1.931, 2.199], [10.058, 8.187, 6.308], [3.672, 7.285, 6.041], [7.114, 0.179, 1.175], [8.174, 2.409, 6.178], [9.594, 3.332, 3.873], [4.281, 8.727, 4.187], [2.096, 7.758, 8.163], [6.18, 10.108, 9.048], [9.016, 0.676, 3.267], [3.203, 8.151, 1.734], [2.434, 5.008, 7.222], [0.166, 4.307, 0.247], [2.403, 10.109, 5.831], [8.787, 2.644, 1.179], [0.8, 6.404, 2.164], [10.23, 5.945, 8.481], [5.551, 3.596, 5.388], [4.817, 5.785, 1.082], [8.748, 5.51, 1.876], [4.339, 3.528, 2.903], [3.288, 6.166, 3.428], [2.382, 10.579, 2.848], [0.764, 1.005, 4.818], [1.243, 8.404, 3.965], [8.936, 3.525, 8.926]], "O": [[1.622, 6.528, 10.308], [7.084, 4.16, 3.196], [5.78, 6.185, 4.434], [1.261, 9.772, 0.63], [4.629, 6.264, 8.343], [8.054, 10.048, 5.741], [7.14, 9.427, 3.477], [2.33, 2.188, 7.012], [0.866, 6.138, 5.187], [3.06, 1.273, 0.699], [0.783, 1.573, 10.475], [5.278, 1.651, 0.047], [3.754, 0.589, 8.74], [4.534, 8.133, 10.109], [3.627, 1.714, 4.826], [9.617, 10.341, 7.747], [7.735, 8.102, 7.581], [4.903, 10.319, 2.171], [0.003, 8.481, 9.494], [2.52, 4.563, 1.319], [0.897, 3.413, 8.574], [6.517, 1.169, 4.49], [2.491, 3.949, 4.875], [9.445, 7.295, 3.809], [9.496, 10.579, 0.504], [9.572, 8.133, 1.293], [7.577, 1.656, 9.609], [4.802, 9.475, 6.967], [5.702, 1.408, 7.032], [0.033, 3.923, 6.142], [6.072, 8.053, 1.6], [6.701, 4.149, 10.529]], "Si": [[2.296, 1.296, 5.696], [4.649, 7.456, 0.958], [3.742, 8.992, 5.815], [7.934, 3.18, 10.167], [5.15, 0.179, 7.919], [9.077, 3.716, 5.544], [1.584, 0.764, 1.275], [6.654, 4.814, 4.752], [7.74, 0.092, 4.321], [10.319, 4.391, 9.118], [4.344, 6.959, 4.501], [6.526, 2.184, 5.83], [3.643, 9.463, 2.768], [8.627, 0.837, 1.594], [6.38, 9.567, 2.096], [1.246, 5.406, 0.866], [1.516, 10.085, 4.243], [0.037, 7.518, 4.901], [3.229, 6.534, 7.521], [0.036, 2.703, 0.77], [1.42, 4.766, 5.822], [0.754, 7.051, 8.962], [4.009, 3.3, 4.537], [10.345, 1.791, 3.655], [10.313, 9.206, 0.337], [2.075, 7.276, 2.862], [2.408, 3.487, 8.065], [8.787, 9.188, 6.909], [3.802, 1.778, 9.876], [6.509, 0.599, 10.22], [9.713, 6.805, 2.28], [3.805, 4.961, 2.232], [8.652, 3.999, 2.618]]}}, "structure_relaxed_by_dft": {"cubic_cell_side_angstrom": 10.578, "positions_angstrom": {"Mg": [[5.836, 8.103, 8.459], [0.843, 9.343, 7.365], [4.906, 4.804, 9.709], [6.727, 5.396, 1.51], [2.629, 8.511, 10.157], [8.896, 1.641, 7.93], [8.789, 6.43, 7.054], [4.544, 1.712, 2.045]], "N": [[8.084, 5.112, 5.589], [3.609, 3.287, 9.223], [0.626, 1.914, 2.19], [10.047, 8.186, 6.3], [3.678, 7.281, 6.035], [7.108, 0.179, 1.183], [8.171, 2.399, 6.156], [9.586, 3.339, 3.863], [4.265, 8.718, 4.171], [2.104, 7.755, 8.155], [6.192, 10.086, 9.038], [9.001, 0.676, 3.278], [3.193, 8.139, 1.72], [2.44, 5.01, 7.203], [0.152, 4.295, 0.249], [2.401, 10.089, 5.825], [8.766, 2.642, 1.179], [0.781, 6.392, 2.158], [10.215, 5.946, 8.468], [5.547, 3.596, 5.392], [4.796, 5.771, 1.08], [8.722, 5.503, 1.852], [4.34, 3.518, 2.9], [3.273, 6.163, 3.418], [2.373, 10.568, 2.84], [0.764, 1.007, 4.82], [1.221, 8.397, 3.953], [8.936, 3.512, 8.905]], "O": [[1.624, 6.507, 10.29], [7.075, 4.153, 3.198], [5.765, 6.174, 4.415], [1.256, 9.75, 0.638], [4.637, 6.252, 8.332], [8.016, 10.032, 5.753], [7.123, 9.408, 3.482], [2.334, 2.183, 7.014], [0.859, 6.128, 5.171], [3.062, 1.263, 0.702], [0.795, 1.562, 10.444], [5.277, 1.652, 0.055], [3.749, 0.57, 8.74], [4.531, 8.123, 10.083], [3.631, 1.705, 4.831], [9.592, 10.332, 7.746], [7.722, 8.075, 7.577], [4.895, 10.3, 2.144], [0.005, 8.48, 9.47], [2.505, 4.544, 1.329], [0.913, 3.424, 8.569], [6.491, 1.165, 4.489], [2.494, 3.941, 4.865], [9.414, 7.284, 3.799], [9.485, 10.577, 0.501], [9.543, 8.135, 1.289], [7.574, 1.654, 9.595], [4.806, 9.464, 6.961], [5.695, 1.414, 7.037], [0.042, 3.907, 6.131], [6.072, 8.038, 1.582], [6.696, 4.158, 10.498]], "Si": [[2.295, 1.291, 5.699], [4.64, 7.44, 0.949], [3.75, 8.983, 5.805], [7.926, 3.182, 10.144], [5.155, 0.175, 7.92], [9.07, 3.714, 5.535], [1.587, 0.757, 1.284], [6.646, 4.814, 4.749], [7.724, 0.091, 4.327], [10.309, 4.394, 9.099], [4.33, 6.953, 4.489], [6.517, 2.185, 5.829], [3.635, 9.451, 2.749], [8.616, 0.842, 1.602], [6.376, 9.547, 2.094], [1.235, 5.389, 0.866], [1.513, 10.07, 4.24], [0.026, 7.509, 4.889], [3.235, 6.532, 7.513], [0.035, 2.688, 0.758], [1.422, 4.762, 5.812], [0.76, 7.046, 8.95], [4.012, 3.29, 4.534], [10.331, 1.796, 3.657], [10.294, 9.199, 0.33], [2.056, 7.271, 2.852], [2.42, 3.492, 8.055], [8.769, 9.17, 6.907], [3.796, 1.773, 9.867], [6.509, 0.598, 10.211], [9.681, 6.797, 2.267], [3.791, 4.95, 2.236], [8.644, 4.002, 2.614]]}}, "run_times": ["melt and quench on the learned potential PET-MAD-S 1.6 (with VASP's single points, to correct its pressure), 6 runs (100 to 103 atoms): 6,706 to 8,134 s each on 4 vCPUs (AMD EPYC).", "r²SCAN+rVV10 relaxation in VASP, 6 runs (100 to 103 atoms): 163 to 533 s each on 16 vCPUs (AMD EPYC, Intel Xeon).", "r²SCAN response to a field in VASP, 4 runs (100 to 101 atoms): 444 to 1,117 s each on 16 vCPUs (AMD EPYC, Intel Xeon).", "r²SCAN+rVV10 force constants in VASP, 4 runs (100 to 101 atoms): 375 to 591 s each on 16 vCPUs (AMD EPYC, Intel Xeon).", "r²SCAN+rVV10 elastic constants in VASP, 6 runs (100 to 103 atoms): 664 to 1,232 s each on 16 vCPUs (AMD EPYC).", "HSE06 levels in VASP, 4 runs (100 to 101 atoms): 73 to 188 s each on 16 vCPUs (AMD EPYC, Intel Xeon).", "r²SCAN optical spectrum in VASP, 4 runs (100 to 101 atoms): 507 to 1,171 s each on 16 vCPUs (AMD EPYC, Intel Xeon)."]}